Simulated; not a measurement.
{"formula": "BaIr2O6", "space_group": "P-31m", "property": "shifts of the vibrations at Γ with pressure", "method": {"name": "harmonic modes at Γ, from force constants by displacements in r²SCAN, in cells with 2% less and more volume, with the shape and atoms relaxed, in the same magnetic order", "program": "The DFT code, with our own scripts for the modes and their slopes", "known_error": "In our only test on a metal, Sb, the slope was nearly twice the measured one, while in 14 insulators without moments, half of 62 measured slopes, all under 10 cm⁻¹ per GPa, were met within 0.4."}, "notes": ["A Grüneisen parameter is −d ln ν/d ln V, and a slope is that times the frequency over the bulk modulus, both at zero pressure and 0 K.", "In our tests, two codes' Grüneisen parameters differed by up to 0.15 for lines above 170 cm⁻¹, and mostly by up to 0.4 for those from 90 to 150, and none under 90 was compared. For a line near 90 cm⁻¹ that pressure softens fast, they were −5.9 and −4.4.", "In our tests on 20 non-magnetic metals in r²SCAN, 1.5 times the k-points along each axis changed the highest line's Grüneisen parameter by 3% or less in 18, and by 10 and 14% in the other two.", "The k-points can move a metal's low modes far: in our tests a denser mesh raised one by half in one metal, and made a large imaginary one real in another.", "The values leave out spin–orbit coupling.", "The remaining notes are on the crystal's structure and ground state.", "Without a U, r²SCAN can turn an insulating oxide or halide with moments into a metal.", "r²SCAN can give a metal moments that are too large, or that the real one lacks, and can choose the wrong order."], "caution": "Some of these results are doubtful; see the notes after them.", "structure": {"cell": {"a": 5.315, "c": 5.555}, "sites": [["Ba", "1a", 0, 0, 0], ["Ir", "2d", "1/3", "2/3", 0.5], ["O", "6k", 0.3949, 0, 0.3065]], "relaxed_in": "r²SCAN", "starting_structure": "a calculated one from the Open Quantum Materials Database"}, "values": {"highest_mode_slope_cm-1_per_GPa": 4.7, "highest_mode_gruneisen_parameter": 0.56, "least_gruneisen_parameter_of_modes_from_50_cm-1": -0.27, "modes": [{"frequency_cm-1": 83, "symmetry": "Eu", "allowed_in": "infrared", "gruneisen_parameter": 3.8, "slope_cm-1_per_GPa": 3.9, "kinetic_energy_and_motion": "Ba 78%, Ir 18%"}, {"frequency_cm-1": 95, "symmetry": "A2u", "allowed_in": "infrared", "gruneisen_parameter": 0.5, "slope_cm-1_per_GPa": 0.6, "kinetic_energy_and_motion": "Ba 71%, O 17%"}, {"frequency_cm-1": 174, "symmetry": "A2g", "allowed_in": "neither Raman nor infrared", "gruneisen_parameter": -0.03, "slope_cm-1_per_GPa": -0.1, "kinetic_energy_and_motion": "Ir 94%"}, {"frequency_cm-1": 204, "symmetry": "Eg", "allowed_in": "Raman", "gruneisen_parameter": 0.67, "slope_cm-1_per_GPa": 1.7, "kinetic_energy_and_motion": "Ir 63%, O 37%"}, {"frequency_cm-1": 215, "symmetry": "A2u", "allowed_in": "infrared", "gruneisen_parameter": 0.77, "slope_cm-1_per_GPa": 2.0, "kinetic_energy_and_motion": "O 87%"}, {"frequency_cm-1": 274, "symmetry": "Eg", "allowed_in": "Raman", "gruneisen_parameter": 0.52, "slope_cm-1_per_GPa": 1.7, "kinetic_energy_and_motion": "O 71%, Ir 29%"}, {"frequency_cm-1": 275, "symmetry": "Eu", "allowed_in": "infrared", "gruneisen_parameter": -0.27, "slope_cm-1_per_GPa": -0.9, "kinetic_energy_and_motion": "O 93%"}, {"frequency_cm-1": 294, "symmetry": "A1g", "allowed_in": "Raman", "gruneisen_parameter": 0.11, "slope_cm-1_per_GPa": 0.4, "kinetic_energy_and_motion": "O 100%"}, {"frequency_cm-1": 468, "symmetry": "Eg", "allowed_in": "Raman", "gruneisen_parameter": 1.17, "slope_cm-1_per_GPa": 6.7, "kinetic_energy_and_motion": "O 95%; stretches Ir–O"}, {"frequency_cm-1": 471, "symmetry": "Eu", "allowed_in": "infrared", "gruneisen_parameter": 0.92, "slope_cm-1_per_GPa": 5.3, "kinetic_energy_and_motion": "O 94%; stretches Ir–O"}, {"frequency_cm-1": 557, "symmetry": "A2g", "allowed_in": "neither Raman nor infrared", "gruneisen_parameter": 0.79, "slope_cm-1_per_GPa": 5.4, "kinetic_energy_and_motion": "O 94%; stretches Ir–O"}, {"frequency_cm-1": 571, "symmetry": "A2u", "allowed_in": "infrared", "gruneisen_parameter": 0.47, "slope_cm-1_per_GPa": 3.3, "kinetic_energy_and_motion": "O 81%, Ir 19%; stretches Ir–O"}, {"frequency_cm-1": 588, "symmetry": "Eg", "allowed_in": "Raman", "gruneisen_parameter": 0.6, "slope_cm-1_per_GPa": 4.3, "kinetic_energy_and_motion": "O 97%; stretches Ir–O"}, {"frequency_cm-1": 597, "symmetry": "Eu", "allowed_in": "infrared", "gruneisen_parameter": 0.67, "slope_cm-1_per_GPa": 4.9, "kinetic_energy_and_motion": "O 93%; stretches Ir–O"}, {"frequency_cm-1": 615, "symmetry": "A1u", "allowed_in": "neither Raman nor infrared", "gruneisen_parameter": 0.47, "slope_cm-1_per_GPa": 3.6, "kinetic_energy_and_motion": "O 100%; stretches Ir–O"}, {"frequency_cm-1": 682, "symmetry": "A1g", "allowed_in": "Raman", "gruneisen_parameter": 0.56, "slope_cm-1_per_GPa": 4.7, "kinetic_energy_and_motion": "O 100%; stretches Ir–O"}], "bulk_modulus_GPa": 82, "percent_change_of_axes_for_1_percent_of_volume": {"a": 0.12, "c": 0.75}}, "ground_state": {"method": "r²SCAN", "program": "dft", "energy_above_hull_meV_per_atom": 21, "magnetic_order": "antiferromagnetic"}, "notes_on_the_results": {"notes": ["If it's really a metal, free electrons largely hide the infrared lines.", "A separate calculation of its harmonic spectrum, by frozen waves, found no imaginary mode at its own wavevectors.", "The remaining notes are on the crystal's structure and ground state.", "Spin–orbit coupling takes the ground state's density of states at the Fermi level from 0.10 to 0.03 per eV per atom.", "The moments vanish in a run with spin–orbit coupling, so the magnetic order that is given may exist only without it."]}, "run_times": {"this_property": ["r²SCAN relaxation in a fixed cell, 5 runs (18 atoms, 500 k-points, spin-polarised): from 18 s (1 step) to 30 s (4 steps) on 16 vCPUs (AMD EPYC), summing to 2.0 min.", "r²SCAN finite-difference Γ-point phonons with their ground state, 3 runs (18 atoms, 500 k-points, spin-polarised): 21 to 29 min each on 16 vCPUs (AMD EPYC), summing to 71 min.", "Together these used 19 vCPU-hours."]}}